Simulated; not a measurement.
{"formula": "Ca3Ga2N4", "space_group": "C2/m", "property": "lattice thermal conductivity", "of": {"temperature_K": 300}, "method": {"name": "the phonons' Boltzmann equation with three-phonon, four-phonon and isotope scattering, and wave-like tunnelling between branches, on forces from r²SCAN", "program": "The DFT code, phono3py 4.13 and FourPhonon 1.3, with our own scripts for the force constants", "known_error": "In our test of r²SCAN near 300 K on 44 crystals that are bonded in three dimensions, it lay typically 13% above single crystals' measured values and 50% above polycrystals', and one in ten was off by a factor of 2."}, "notes": ["The crystal is taken as perfectly ordered, and any mixing of its elements on one kind of site, as in a solid solution, would usually lower the conductivity, and greatly if their masses differ widely.", "The conductivity is a mean over directions, for the perfect lattice as it is at 0 K, whether or not that survives to this temperature.", "The force constants were fitted to the forces in 158 randomly displaced supercells, with Born charges found by perturbation theory with r²SCAN.", "The strongest bonds set the cubic forces' share, which says little of a loosely held atom.", "The carriers' medians are weighted by the heat that each mode carries, and that of the free path needn't be the product of the other two. These medians follow whichever modes still carry the heat, so more scattering can raise them.", "Branches are counted from the lowest at each wavevector.", "The phonons' mesh has 1,050 wavevectors, and a listed mode's share of the heat is that of all its equivalent wavevectors together. The modes nearest Γ also stand for the longer waves that the mesh misses, so their shares, and those of the lowest frequencies, depend on the mesh.", "Tunnelling between branches is in the conductivity, and is left out of the shares of the heat and of the medians.", "An element's sites are numbered in the order in which the structure lists them.", "Wavevectors q are in the reciprocal axes of the conventional cell.", "The remaining notes are on the crystal's structure and ground state.", "The gap in r²SCAN is typically 20 to 30% too narrow, by our tests."], "caution": "The crystal's structure or ground state is in some doubt; see the notes after the results.", "values": {"conductivity_W_per_m_K": 9.9, "conductivity_by_axis_W_per_m_K": {"a": 8.3, "b": 12, "c": 8.7}, "principal_conductivities_W_per_m_K": [8.2, 9.8, 12], "isotopically_pure_conductivity_W_per_m_K": 10, "conductivity_in_100_nm_grains_W_per_m_K": 6.2, "conductivity_by_axis_within_one_100_nm_grain_W_per_m_K": {"a": 4.8, "b": 8.2, "c": 4.7}, "frequency_below_which_heat_is_carried_in_100_nm_grains_cm-1": {"50%": 109, "90%": 271}, "percent_of_heat_by_the_lowest_three_branches_in_100_nm_grains": 65, "lattice_thermal_diffusivity_mm2_per_s": 4.3, "isochoric_heat_capacity_MJ_per_m3_K": 2.31, "heat_carriers": {"median_free_path_nm": 49, "median_speed_km_per_s": 3.9, "median_lifetime_ps": 11, "percent_of_heat_capacity_that_carries_half_the_heat": 0.89}, "frequency_below_which_heat_is_carried_cm-1": {"50%": 80, "90%": 225}, "percent_of_heat_by_frequency_cm-1": {"0 to 50": 27, "50 to 100": 34, "100 to 150": 20, "150 to 200": 6, "200 to 250": 5, "250 to 300": 2, "300 to 350": 1, "over 350": 4}, "percent_of_heat_by_branch": {"1": 27, "2": 26, "3": 25, "4": 3, "5": 3, "6": 2, "7 to 27": 15}, "modes_that_carry_the_most_heat": [{"branch": 1, "at": "q = (1/5, 0, −1/7)", "equivalent_wavevectors": 2, "frequency_cm-1": 21, "speed_km_per_s": 4.0, "lifetime_ps": 180, "percent_of_heat": 2.9}, {"branch": 2, "at": "q = (1/5, 1/15, −1/7)", "equivalent_wavevectors": 4, "frequency_cm-1": 40, "speed_km_per_s": 4.3, "lifetime_ps": 70, "percent_of_heat": 2.5}, {"branch": 3, "at": "q = (1/5, 0, −1/7)", "equivalent_wavevectors": 2, "frequency_cm-1": 44, "speed_km_per_s": 6.9, "lifetime_ps": 47, "percent_of_heat": 2.4}, {"branch": 1, "at": "q = (1/5, 1/15, −1/7)", "equivalent_wavevectors": 4, "frequency_cm-1": 34, "speed_km_per_s": 3.9, "lifetime_ps": 76, "percent_of_heat": 2.3}, {"branch": 3, "at": "q = (0, 1/15, 0)", "equivalent_wavevectors": 2, "frequency_cm-1": 48, "speed_km_per_s": 7.1, "lifetime_ps": 35, "percent_of_heat": 2.1}, {"branch": 3, "at": "q = (0, 1/15, 1/7)", "equivalent_wavevectors": 4, "frequency_cm-1": 70, "speed_km_per_s": 6.9, "lifetime_ps": 20, "percent_of_heat": 1.9}, {"branch": 2, "at": "q = (0, 0, 1/7)", "equivalent_wavevectors": 2, "frequency_cm-1": 30, "speed_km_per_s": 4.2, "lifetime_ps": 85, "percent_of_heat": 1.8}, {"branch": 2, "at": "q = (0, 1/15, 0)", "equivalent_wavevectors": 2, "frequency_cm-1": 28, "speed_km_per_s": 4.2, "lifetime_ps": 78, "percent_of_heat": 1.7}], "heat_capacity_weighted_anharmonic_linewidth_percent_of_frequency": 1.6, "cubic_forces_at_classical_thermal_displacements_percent_of_harmonic": 17, "four_phonon_percent_of_heat_carrying_phonons_scattering": 4, "tunnelling_percent_of_conductivity": 3}, "structure": {"cell": {"a": 11.468, "b": 3.413, "c": 8.665, "beta": 130.07}, "sites": [["Ca", "2a", 0, 0, 0], ["Ca", "4i", 0.1781, 0, 0.7915], ["Ga", "4i", 0.3649, 0, 0.6429], ["N", "4i", 0.2401, 0, 0.3488], ["N", "4i", 0.4246, 0, 0.1304]], "relaxed_in": "r²SCAN", "starting_structure": "a calculated one from the Alexandria database"}, "ground_state": {"method": "r²SCAN", "program": "dft", "energy_above_hull_meV_per_atom": 15, "magnetic_order": "none"}, "notes_on_the_results": {"notes": ["The direction of the lowest principal value lies 17° from a.", "The conductivity would be 4% higher without four-phonon scattering, and 1% lower in the relaxation-time approximation.", "Our own correction for the longest sound waves, which phono3py's mesh samples poorly, gives 13% of the conductivity.", "The grains' walls are taken to scatter every phonon. The conductivity in grains includes 0.30 W/(m K) of tunnelling, which was calculated again with the walls' scattering added to the modes' widths. The values by axis within one grain include tunnelling.", "Tunnelling isn't calculated again for the mean values without four-phonon scattering and with one isotope of each element, but is held at 0.30 W/(m K).", "By the fitted force constants, the lowest optical mode at Γ is 133 cm⁻¹, moving the atoms mostly along a, with 71% of its kinetic energy on Ga and 23% on Ca (23% on Ca2); and the lowest mode of the waves that double the cell, at q = (0, 0, 1/2), is 70 cm⁻¹, moving the atoms mostly along a, with 55% of its kinetic energy on Ca (36% on Ca2 and 19% on Ca1), 32% on Ga and 14% on N. A mode can be low because its atoms are heavy, so these shares needn't show which atom is held most loosely.", "A separate calculation of its harmonic spectrum, by frozen waves, found no imaginary mode at its own wavevectors.", "The remaining notes are on the crystal's structure and ground state.", "The crystal lies 15 meV per atom above another structure of this formula, a measured one (COD 4323350) in space group C2/c."]}, "run_times": {"this_property": ["Drawing of randomly displaced supercells: 1 s on 4 vCPUs (AMD EPYC).", "r²SCAN single point, 84 runs: from 6 s (45 atoms, 10 k-points) to 19 s (45 atoms, 3×3×3 k-mesh) on 16 vCPUs (AMD EPYC), summing to 14 min.", "r²SCAN single point, 78 runs: from 11 s (27 atoms, 12 k-points) to 30 s (45 atoms, 2×2×2 k-mesh) on 4 vCPUs (AMD EPYC), summing to 25 min.", "r²SCAN DFPT permittivity and Born charges with their ground state (9 atoms, 180 k-points, further k-points of its own for the field's response): 46 s on 16 vCPUs (AMD EPYC).", "phono3py and FourPhonon, phonon Boltzmann transport with three-phonon scattering and randomly sampled four-phonon processes, after a fit of force constants to given forces (9 atoms, 1,050 three-phonon q-points): 4.7 min on 16 vCPUs (AMD EPYC).", "Together these used 6.8 vCPU-hours."]}}